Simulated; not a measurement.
{"formula": "Ge(PO4)F", "space_group": "Pnma", "property": "electronic permittivity and Born charges", "method": {"name": "HSE06 perturbation theory, with the ions held, on the structure from r²SCAN", "program": "dft", "known_error": "In our tests of HSE06 on 19 crystals without moments, the electronic permittivity was typically 2% from the measured one, and at worst 35% too low."}, "notes": ["The indices and the reflectance, at normal incidence, hold well below the gap and above the vibrations, and the polarisability is by Clausius and Mossotti's relation. A single permittivity is a mean over directions, and the single index and the reflectance follow from the mean electronic permittivity. The principal indices are listed lowest first, and the birefringence is their spread.", "Tensors have x along a and y in the plane of a and b, and a Born tensor is that of the atom at its site's listed position, with a row for each direction of the field. An element's sites are numbered in the structure's order.", "The structure's stability wasn't tested in HSE06.", "The remaining notes are on the crystal's structure and ground state.", "The gap in r²SCAN is typically 20 to 30% too narrow, by our tests."], "structure": {"cell": {"a": 7.194, "b": 6.029, "c": 7.07}, "sites": [["Ge", "4c", 0.127, 0.25, 0.2471], ["P", "4c", 0.3718, 0.25, 0.6191], ["O", "4c", 0.0514, 0.25, 0.9986], ["O", "4c", 0.1985, 0.25, 0.4945], ["O", "8d", 0.13, 0.5514, 0.2538], ["F", "4c", 0.3785, 0.25, 0.1622]], "relaxed_in": "r²SCAN", "starting_structure": "a guess, made by putting other elements into another crystal's structure, and relaxing or resizing it with learned potentials"}, "values": {"electronic_permittivity": 2.71, "refractive_index": 1.65, "principal_refractive_indices": [1.617, 1.636, 1.684], "birefringence": 0.067, "reflectance_below_the_gap": 0.06, "electronic_polarisability_Å3_per_formula_unit": 6.64, "electronic_permittivity_tensor": [[2.61, 0, 0], [0, 2.84, 0], [0, 0, 2.68]], "born_charges_e": [{"site": "Ge", "mean": 4.29, "tensor": [[4.36, 0, 0.63], [0, 4.5, 0], [0.41, 0, 4.02]]}, {"site": "P", "mean": 3.82, "tensor": [[3.56, 0, -0.01], [0, 4.08, 0], [0.22, 0, 3.81]]}, {"site": "O1", "mean": -1.67, "tensor": [[-1.86, 0, -0.85], [0, -1.23, 0], [-0.77, 0, -1.92]]}, {"site": "O2", "mean": -1.7, "tensor": [[-1.82, 0, -0.85], [0, -1.05, 0], [-1.0, 0, -2.22]]}, {"site": "O3", "mean": -1.74, "tensor": [[-1.03, 0, -0.1], [0.01, -2.76, 0.8], [-0.06, 0.68, -1.43]]}, {"site": "F", "mean": -1.26, "tensor": [[-2.18, 0, -0.04], [0, -0.77, 0], [-0.26, 0, -0.83]]}]}, "ground_state": {"method": "r²SCAN", "program": "dft", "energy_above_hull_meV_per_atom": 0, "magnetic_order": "none"}, "run_times": {"this_property": ["HSE06 single point (28 atoms, 8 k-points): 15 s on 16 vCPUs (AMD EPYC).", "HSE06 DFPT permittivity and Born charges with their ground state (28 atoms, 8 k-points, further k-points of its own for the field's response): 64 s on 16 vCPUs (AMD EPYC).", "Together these used 21 vCPU-minutes."]}}